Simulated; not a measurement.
{"formula": "Y2Pt4AuGe3", "space_group": "P-4m2", "property": "Mössbauer parameters", "of": {"nucleus": "197Au"}, "method": {"name": "r²SCAN", "program": "dft", "known_error": "Those of linear gold(I) were 11 to 38% too small, and those of square-planar gold(III) up to 1.9 mm/s off, most of all where the measured one is near zero."}, "notes": ["Spin–orbit coupling is left out, which can move the gradients at and beside Pt and Au. In our tests it moved some heavy elements' by next to nothing, and Bi's in Bi₂Se₃ by over half."], "values": {"sites": {"Au": {"isomer_shift_mm_per_s": null, "quadrupole_splitting_mm_per_s": -1.66, "Vzz_1e21_V_per_m2": -15.7, "asymmetry": 0, "Vzz_axis": "along c"}}}, "structure": {"cell": {"a": 4.029, "c": 11.47}, "sites": [["Y", "2g", 0, 0.5, 0.2518], ["Pt", "1a", 0, 0, 0], ["Pt", "1b", 0.5, 0.5, 0], ["Pt", "2g", 0, 0.5, 0.6625], ["Au", "1c", 0.5, 0.5, 0.5], ["Ge", "1d", 0, 0, 0.5], ["Ge", "2g", 0, 0.5, 0.8687]], "relaxed_in": "r²SCAN", "starting_structure": "a calculated one from the Alexandria database"}, "ground_state": {"method": "r²SCAN", "program": "dft", "energy_above_hull_meV_per_atom": 68, "magnetic_order": "none"}, "notes_on_the_results": {"notes": ["The parameters are for atoms at rest. Velocities are for the γ ray of 77.3 keV. The splitting has the sign of eQVzz, for the ground level's tabulated quadrupole moment Q of +547 mb (Stone, IAEA, INDC(NDS)-0833, 2021).", "At Au the isomer shift comes out as +2.01 mm/s.", "By Löwdin's projections in the DFT code, Au's d orbitals hold 9.62 electrons, and dxy + dx²−y² − (dxz + dyz)/2 − dz² is −0.02, with z along the axis of Vzz. These counts move charge from anions to cations, so they compare only between sites with like neighbours, and to about 0.03 electron. A positive imbalance makes Vzz more positive, but uneven p orbitals, which aren't counted, often outweigh it.", "The isomer shift is against a source in Pt, from the density at the nucleus by a straight line that is fitted to the measured shifts of 12 sites. It misses those by nearly a fifth of their range, so the shift isn't given as a value."]}, "run_times": {"this_property": ["r²SCAN single point with electric field gradients (10 atoms, 2,000 k-points): 94 s on 4 vCPUs (Intel Xeon).", "r²SCAN single point with electric field gradients on a coarser k-mesh as a check (10 atoms, 968 k-points): 65 s on 4 vCPUs (Intel Xeon).", "r²SCAN single point (10 atoms, 432 k-points): 68 s on 4 vCPUs (Intel Xeon).", "Together these used 15 vCPU-minutes."]}}